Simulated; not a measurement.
{"formula": "RbCuMgSe2", "space_group": "Cmme", "property": "effective masses", "method": {"name": "r²SCAN+rVV10 without spin–orbit coupling or phonons, as the bare bands' conductivity masses, averaged over each edge's carriers at 300 K", "program": "The DFT code and BoltzTraP2 26.3.1", "known_error": "In our tests against HSE06 with spin–orbit coupling, r²SCAN's mean masses were 8% off for the electrons of 12 semiconductors and 13% off for the holes of nine, which were mostly too light."}, "notes": ["A carrier's mass is the harmonic mean over directions.", "The distance to the next band is the least at one k-point, among the states within 0.1 eV of the edge.", "Coordinates of k are in the reciprocal axes of the conventional cell.", "The remaining notes are on the crystal's structure and ground state.", "r²SCAN+rVV10 puts Cu's and Ag's filled d levels too high, so such a compound's gap is typically 0.6 to 1.1 eV too narrow, and can close."], "values": {"electron_mass_mₑ": 0.42, "electron_masses_by_direction_mₑ": {"along c": 0.4, "along a": 0.43, "along b": 0.43}, "electron_density_of_states_mass_mₑ": 0.55, "effective_density_of_conduction_states_at_300_K_per_cm3": 1e+19, "conduction_bottom_at": "zone-boundary point k = (0, 1, 0)", "distance_to_the_next_conduction_band_eV": 0.09, "hole_mass_mₑ": 1.6, "hole_masses_by_direction_mₑ": {"along a": 0.75, "along c": 2.1, "along b": 15}, "hole_density_of_states_mass_mₑ": 2.9, "effective_density_of_valence_states_at_300_K_per_cm3": 1.2e+20, "valence_top_at": "Γ", "distance_to_the_next_valence_band_eV": 0.16}, "structure": {"cell": {"a": 6.329, "b": 14.227, "c": 5.861}, "sites": [["Rb", "4g", 0, 0.25, 0.2308], ["Cu", "4c", 0, 0, 0], ["Mg", "4b", 0.25, 0, 0.5], ["Se", "8m", 0, 0.1109, 0.7241]], "relaxed_in": "r²SCAN+rVV10", "starting_structure": "a calculated one from the Alexandria database"}, "ground_state": {"method": "r²SCAN+rVV10", "program": "dft", "energy_above_hull_meV_per_atom": 39, "magnetic_order": "none"}, "run_times": {"this_property": ["r²SCAN+rVV10 single point with band energies (10 atoms, 36 k-points, bands at 42 k-points): 26 s on 4 vCPUs (Intel Xeon).", "r²SCAN+rVV10 single point with band energies, 5 runs (10 atoms, 36 k-points): from 17 s (bands at 253 k-points) to 29 s (bands at 123 k-points) on 16 vCPUs (Intel Xeon), summing to 1.9 min.", "BoltzTraP2, band interpolation and Boltzmann transport (10 atoms, 5 bands, 614 irreducible k-points): 16 s on 4 vCPUs (AMD EPYC).", "Together these used 33 vCPU-minutes."]}}